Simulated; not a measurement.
{"formula": "CuInS2", "space_group": "I-42d", "property": "the optical frequencies, with the atoms that move in each", "method": {"name": "lattice dynamics at Γ, starting from the crystal as relaxed in r²SCAN+rVV10", "program": "our DFT code", "run_in": "r²SCAN+rVV10", "as_run": ["Our DFT code calculated the vibrations at Γ from displacements in r²SCAN+rVV10, for the relaxed crystal."], "in_general": "The harmonic frequencies at the zone centre of the primitive cell are calculated in the ground state's own method and magnetic order, for a metal or an insulator. They leave out the longitudinal shift, anharmonicity and the rest of the zone, so they can't show that a crystal is stable. Against 15 or more crystals' measurements, r²SCAN's and HSE06's highest frequency was typically 2 or 3% off, more if soft. Our DFT code gives the force constants, or VASP the forces on displaced atoms, from which our own scripts take them. The scripts impose the crystal's symmetry and the acoustic sum rule, and find the modes."}, "notes": ["Our DFT code calculated the vibrations at Γ from displacements in r²SCAN+rVV10, for the relaxed crystal."], "values": {"lowest_optical_vibration_at_Γ_in_cm⁻¹": 70, "highest_vibration_at_Γ_without_the_longitudinal_shift_in_cm⁻¹": 326}, "structure": {"cell": {"a": 5.495, "c": 11.094}, "sites": [["Cu", "4a", 0, 0, 0], ["In", "4b", 0, 0, 0.5], ["S", "8d", 0.2209, 0.25, 0.125]], "relaxed_in": "r²SCAN+rVV10", "starting_structure": "a measured one from the Crystallography Open Database"}, "notes_on_the_results": {"notes": ["Optical vibrations at Γ in cm⁻¹, each with the element that has the largest share of its kinetic energy: 70 (×2, 57% Cu), 79 (52% Cu), 86 (×2, 56% In), 93 (46% Cu), 141 (×2, 68% Cu), 157 (52% Cu), 239 (73% S), 248 (×2, 77% S), 286 (100% S), 293 (100% S), 299 (×2, 82% S), 316 (×2, 86% S), 321 (100% S), 324 (89% S), 326 (87% S). In a polar crystal these are the transverse frequencies.", "Each element's frequency in cm⁻¹, if one of its atoms moved in every primitive cell, all in step, with the other atoms held, as a root mean square over sites and directions: Cu 126, In 149 and S 276. The root mean square of all the frequencies at Γ, with the three acoustic ones as zero, is 218 cm⁻¹."]}, "run_times": {"this_calculation": ["Our DFT code, r²SCAN+rVV10 finite-difference Γ-point phonons with their ground state (8 atoms, 245 k-points): 1.9 min on 16 vCPUs (AMD EPYC)."]}}